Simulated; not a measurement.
{"series": "GaN with 8 Li on cation sites and 8 X on cation sites, in a cell of 48 formula units, stress-free", "what_changes": "the element X", "about": "These values are gathered from the members' own records, and the series may have further members that aren't given here. A pair of members is compared in the methods that have both. The methods disagree on it if two put it in opposite orders, each by more than any stated margin, and it's otherwise too close to tell if one is within that margin. Signs are counted likewise. A percentage is null where the mean size is within the margin. Agreement between methods doesn't show that they're right.", "quantities": [{"quantity": "the rock salt phase's energy over the wurtzite phase's, in meV per formula unit", "methods_and_checks": ["DFT, from structures that the learned potential PET-MAD proposed. Each semilocal functional has its own relaxations, and any other method is a single point on those of r²SCAN+rVV10. Rock salt's cations are always quasi-random. The nearest checks against measurements follow, for r²SCAN+rVV10. The dopant's share past which rock salt is lower than wurtzite, against where it first appears in films: 33% off on 4 values (mark 25%). This missed our marks. It's 49% against 35 to 40% in AlScN, 37% against 58% in ZnMgO, and 19% against 30% in AlCrN."], "members": [{"member": "Nb", "r²SCAN+rVV10": 287.0, "r²SCAN": 337.3, "PBEsol": 260.7, "LDA": 252.5, "HSE06": 334.7}, {"member": "Ta", "r²SCAN+rVV10": 262.1, "r²SCAN": 313.7, "PBEsol": 240.4, "LDA": 234.6, "HSE06": 307.3}], "agreement": {"margin": 2.0, "all methods": {"on_each_member's_sign": {"agree": 2, "disagree": 0}, "on_each_pair's_order": {"agree": 1, "disagree": 0}}, "r²SCAN against r²SCAN+rVV10": {"on_each_member's_sign": {"agree": 2, "disagree": 0}, "on_each_pair's_order": {"agree": 1, "disagree": 0}, "mean_difference": 50.9, "mean_absolute_difference_as_percent_of_the_mean_size": 18.6, "mean_absolute_difference_in_changes_between_members_as_percent_of_their_mean_size": 5.2}, "PBEsol against r²SCAN+rVV10": {"on_each_member's_sign": {"agree": 2, "disagree": 0}, "on_each_pair's_order": {"agree": 1, "disagree": 0}, "mean_difference": -24.0, "mean_absolute_difference_as_percent_of_the_mean_size": 8.7, "mean_absolute_difference_in_changes_between_members_as_percent_of_their_mean_size": 18.5}, "LDA against r²SCAN+rVV10": {"on_each_member's_sign": {"agree": 2, "disagree": 0}, "on_each_pair's_order": {"agree": 1, "disagree": 0}, "mean_difference": -31.0, "mean_absolute_difference_as_percent_of_the_mean_size": 11.3, "mean_absolute_difference_in_changes_between_members_as_percent_of_their_mean_size": 28.1}, "HSE06 against r²SCAN+rVV10": {"on_each_member's_sign": {"agree": 2, "disagree": 0}, "on_each_pair's_order": {"agree": 1, "disagree": 0}, "mean_difference": 46.4, "mean_absolute_difference_as_percent_of_the_mean_size": 16.9, "mean_absolute_difference_in_changes_between_members_as_percent_of_their_mean_size": 10.0}}}, {"quantity": "the wurtzite phase's gap, in eV", "methods_and_checks": ["DFT, from structures that the learned potential PET-MAD proposed. Each semilocal functional has its own relaxations, and any other method is a single point on those of r²SCAN+rVV10. The gap counts a defect's level. The nearest checks against measurements follow. The HSE06 gap, against AlScN, AlBN, AlYN and ZnMgO films: 12% off on 13 values (mark 10%); the changes are 39% off; 7 of 8 go the right way. This missed our marks."], "members": [{"member": "Nb", "r²SCAN+rVV10": 0.38, "r²SCAN": 0.38, "PBEsol": 0.22, "LDA": 0.19, "HSE06": 1.0}, {"member": "Ta", "r²SCAN+rVV10": 0.67, "r²SCAN": 0.67, "PBEsol": 0.46, "LDA": 0.42, "HSE06": 1.35}], "agreement": {"margin": 0.03, "all methods": {"on_each_member's_sign": {"agree": 2, "disagree": 0}, "on_each_pair's_order": {"agree": 1, "disagree": 0}}, "r²SCAN against r²SCAN+rVV10": {"on_each_member's_sign": {"agree": 2, "disagree": 0}, "on_each_pair's_order": {"agree": 1, "disagree": 0}, "mean_difference": 0.0, "mean_absolute_difference_as_percent_of_the_mean_size": 0.0, "mean_absolute_difference_in_changes_between_members_as_percent_of_their_mean_size": 0.0}, "PBEsol against r²SCAN+rVV10": {"on_each_member's_sign": {"agree": 2, "disagree": 0}, "on_each_pair's_order": {"agree": 1, "disagree": 0}, "mean_difference": -0.185, "mean_absolute_difference_as_percent_of_the_mean_size": 35.2, "mean_absolute_difference_in_changes_between_members_as_percent_of_their_mean_size": 17.2}, "LDA against r²SCAN+rVV10": {"on_each_member's_sign": {"agree": 2, "disagree": 0}, "on_each_pair's_order": {"agree": 1, "disagree": 0}, "mean_difference": -0.22, "mean_absolute_difference_as_percent_of_the_mean_size": 41.9, "mean_absolute_difference_in_changes_between_members_as_percent_of_their_mean_size": 20.7}, "HSE06 against r²SCAN+rVV10": {"on_each_member's_sign": {"agree": 2, "disagree": 0}, "on_each_pair's_order": {"agree": 1, "disagree": 0}, "mean_difference": 0.65, "mean_absolute_difference_as_percent_of_the_mean_size": 123.8, "mean_absolute_difference_in_changes_between_members_as_percent_of_their_mean_size": 20.7}}}, {"quantity": "the barrier to uniform reversal by the layered hexagonal structure, in meV per formula unit", "methods_and_checks": ["DFT, from structures that the learned potential PET-MAD proposed. Each semilocal functional has its own relaxations, and any other method is a single point on those of r²SCAN+rVV10. A barrier is its top over the starting state, so it leaves out the larger climb from any lower structure on the way. Barriers have no measured values. The nearest checks against measurements follow, for r²SCAN+rVV10. The steepest slope of a uniform reversal's energy against its polarisation, in stress-free cells, against alloy films' coercive fields: 4.0 times as large on 9 values (mark 50%). This missed our marks. In clamped AlScN it's 6 times. Films switch by nuclei and moving walls. That slope's relative changes, against those of coercive fields: the changes are 39% off; 12 of 14 go the right way. This met our marks."], "members": [{"member": "Nb", "note": "Its own record lists a doubt. In r²SCAN+rVV10 the top of the route by the layered hexagonal structure has almost no gap, for which the run's four k-points are few.", "r²SCAN+rVV10": 174.1, "r²SCAN": 183.3, "PBEsol": 157.7, "LDA": 160.0, "HSE06": 179.3}, {"member": "Ta", "r²SCAN+rVV10": 173.0, "r²SCAN": 182.7, "PBEsol": 159.2, "LDA": 159.9, "HSE06": 176.8}], "agreement": {"margin": 2.0, "all methods": {"on_each_member's_sign": {"agree": 2, "disagree": 0}, "on_each_pair's_order": {"agree": 0, "disagree": 0, "too_close_to_tell": 1}}, "r²SCAN against r²SCAN+rVV10": {"on_each_member's_sign": {"agree": 2, "disagree": 0}, "on_each_pair's_order": {"agree": 0, "disagree": 0, "too_close_to_tell": 1}, "mean_difference": 9.45, "mean_absolute_difference_as_percent_of_the_mean_size": 5.4, "mean_absolute_difference_in_changes_between_members_as_percent_of_their_mean_size": null}, "PBEsol against r²SCAN+rVV10": {"on_each_member's_sign": {"agree": 2, "disagree": 0}, "on_each_pair's_order": {"agree": 0, "disagree": 0, "too_close_to_tell": 1}, "mean_difference": -15.1, "mean_absolute_difference_as_percent_of_the_mean_size": 8.7, "mean_absolute_difference_in_changes_between_members_as_percent_of_their_mean_size": null}, "LDA against r²SCAN+rVV10": {"on_each_member's_sign": {"agree": 2, "disagree": 0}, "on_each_pair's_order": {"agree": 0, "disagree": 0, "too_close_to_tell": 1}, "mean_difference": -13.6, "mean_absolute_difference_as_percent_of_the_mean_size": 7.8, "mean_absolute_difference_in_changes_between_members_as_percent_of_their_mean_size": null}, "HSE06 against r²SCAN+rVV10": {"on_each_member's_sign": {"agree": 2, "disagree": 0}, "on_each_pair's_order": {"agree": 0, "disagree": 0, "too_close_to_tell": 1}, "mean_difference": 4.5, "mean_absolute_difference_as_percent_of_the_mean_size": 2.6, "mean_absolute_difference_in_changes_between_members_as_percent_of_their_mean_size": null}}}, {"quantity": "the barrier on the lowest free path found, in meV per formula unit", "methods_and_checks": ["DFT, from structures that the learned potential PET-MAD proposed. Each semilocal functional has its own relaxations, and any other method is a single point on those of r²SCAN+rVV10. A barrier is its top over the starting state, so it leaves out the larger climb from any lower structure on the way. On a free path the rows of atoms needn't reverse in step, so its barrier depends on the cell's size. The main method is r²SCAN+rVV10. The other methods have only the saddle that is highest in the main one. Barriers have no measured values. The nearest checks against measurements follow, for r²SCAN+rVV10. The steepest slope of a uniform reversal's energy against its polarisation, in stress-free cells, against alloy films' coercive fields: 4.0 times as large on 9 values (mark 50%). This missed our marks. In clamped AlScN it's 6 times. Films switch by nuclei and moving walls. That slope's relative changes, against those of coercive fields: the changes are 39% off; 12 of 14 go the right way. This met our marks."], "members": [{"member": "Nb", "note": "Its own record lists a doubt. In r²SCAN and PBEsol no saddle was found near the free path's top, so it has no value there.", "r²SCAN+rVV10": 64.8, "LDA": 68.5, "HSE06": 51.6}, {"member": "Ta", "r²SCAN+rVV10": 66.5, "r²SCAN": 62.4, "PBEsol": 63.0, "LDA": 68.2, "HSE06": 61.1}], "agreement": {"margin": 2.0, "all methods": {"on_each_member's_sign": {"agree": 2, "disagree": 0}, "on_each_pair's_order": {"agree": 0, "disagree": 0, "too_close_to_tell": 1}}, "LDA against r²SCAN+rVV10": {"on_each_member's_sign": {"agree": 2, "disagree": 0}, "on_each_pair's_order": {"agree": 0, "disagree": 0, "too_close_to_tell": 1}, "mean_difference": 2.7, "mean_absolute_difference_as_percent_of_the_mean_size": 4.1, "mean_absolute_difference_in_changes_between_members_as_percent_of_their_mean_size": null}, "HSE06 against r²SCAN+rVV10": {"on_each_member's_sign": {"agree": 2, "disagree": 0}, "on_each_pair's_order": {"agree": 0, "disagree": 0, "too_close_to_tell": 1}, "mean_difference": -9.3, "mean_absolute_difference_as_percent_of_the_mean_size": 14.2, "mean_absolute_difference_in_changes_between_members_as_percent_of_their_mean_size": null}}}]}